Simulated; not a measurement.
{"formula": "ErPO4", "space_group": "I4_1/amd", "property": "the optical frequencies, with the atoms that move in each", "method": {"name": "lattice dynamics at Γ, starting from the crystal as relaxed in revPBE+D3", "program": "our DFT code", "run_in": "revPBE+D3", "as_run": ["Our DFT code calculated the vibrations at Γ by perturbation theory in revPBE+D3, for the relaxed crystal."], "in_general": "The harmonic frequencies at the zone centre of the primitive cell are calculated in the ground state's own method and magnetic order, for a metal or an insulator. They leave out the longitudinal shift, anharmonicity and the rest of the zone, so they can't show that a crystal is stable. Against 15 or more crystals' measurements, r²SCAN's and HSE06's highest frequency was typically 2 or 3% off, more if soft. Our DFT code gives the force constants, or VASP the forces on displaced atoms, from which our own scripts take them. The scripts impose the crystal's symmetry and the acoustic sum rule, and find the modes.", "caveats": ["Our PAW files hold the 4f electrons of Er in the core, as those of a trivalent ion, so its 4f moments and levels are left out unless a method treats that shell by name."]}, "notes": ["Our DFT code calculated the vibrations at Γ by perturbation theory in revPBE+D3, for the relaxed crystal."], "values": {"lowest_optical_vibration_at_Γ_in_cm⁻¹": 102, "highest_vibration_at_Γ_without_the_longitudinal_shift_in_cm⁻¹": 1035}, "structure": {"origin_choice": 2, "cell": {"a": 6.855, "c": 6.01}, "sites": [["Er", "4a", 0, 0.75, 0.125], ["P", "4b", 0, 0.25, 0.375], ["O", "16h", 0, 0.0732, 0.2134]], "relaxed_in": "revPBE+D3", "starting_structure": "a measured one from the Crystallography Open Database"}, "notes_on_the_results": {"notes": ["Optical vibrations at Γ in cm⁻¹, each with the element that has the largest share of its kinetic energy: 102 (100% O), 129 (×2, 77% Er), 136 (95% Er), 176 (×2, 77% O), 195 (×2, 50% O), 224 (100% O), 255 (55% O), 296 (×2, 71% O), 304 (67% O), 308 (100% O), 330 (×2, 96% O), 401 (100% O), 466 (100% O), 491 (×2, 71% O), 540 (100% O), 552 (×2, 78% O), 610 (65% O), 633 (70% O), 960 (100% O), 963 (×2, 59% O), 974 (100% O), 994 (×2, 60% O), 1032 (55% O), 1035 (61% O). In a polar crystal these are the transverse frequencies.", "Each element's frequency in cm⁻¹, if one of its atoms moved in every primitive cell, all in step, with the other atoms held, as a root mean square over sites and directions: Er 150, P 714 and O 580. The root mean square of all the frequencies at Γ, with the three acoustic ones as zero, is 559 cm⁻¹."]}, "run_times": {"this_calculation": ["Our DFT code, revPBE+D3 DFPT Γ-point phonons with their ground state (12 atoms, 4×4×4 k-mesh): 73 s on 4 vCPUs (Intel Xeon)."]}}